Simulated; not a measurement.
{"formula": "C12H8Cl2N4Ni", "space_group": "Fdd2", "property": "refractive index and optical absorption", "method": {"name": "r²SCAN+rVV10 by independent particles, moved to HSE06's gap, without excitons, local fields, phonons or spin–orbit coupling", "program": "dft", "known_error": "We have no test on magnets, and in our tests on 54 other crystals with direct gaps over 1.2 eV, it missed the refractive index measured below the gap by 3% on average."}, "notes": ["In a magnet one shift for all transitions is crude, and those within an ion's own shell, which colour many such crystals, are missing. Local fields would lower the index and the absorption most for light polarised perpendicular to its chains.", "The onsets share the error of HSE06's gap. In our tests on 44 magnetic insulators of 3d metals, HSE06 missed the measured gap, mostly an edge of absorption, by 0.7 eV on average, and was usually too wide.", "Coordinates of k are in the reciprocal axes of the conventional cell.", "The remaining notes are on the crystal's structure and ground state.", "Without a U, the gap in r²SCAN+rVV10 of a compound with moments on an open d shell can be several times too narrow.", "r²SCAN+rVV10 can choose the wrong magnetic order, or give one to a crystal that really has none."], "caution": "The crystal's structure or ground state is in some doubt; see the notes after the results.", "values": {"refractive_index_at_long_wavelengths": 1.82, "electronic_permittivity": 3.31, "refractive_index_at_589_nm": 1.86, "refractive_index_at_589_nm_by_polarisation": {"along a": 1.95, "along b": 2.0, "along c": 1.62}, "birefringence_at_long_wavelengths": 0.337, "birefringence_at_589_nm": 0.376, "abbe_number": 24, "onset_of_direct_absorption_at_1_per_μm_eV": 3.92, "onset_above_band_gap_eV": 0.52, "onset_of_direct_absorption_at_10_per_μm_eV": 4.85, "direct_absorption_at_589_nm_per_μm": 0, "efficiency_of_an_ideal_solar_cell_0.5_μm_thick_by_direct_absorption_percent": 0.2}, "structure": {"cell": {"a": 25.865, "b": 26.731, "c": 3.54}, "sites": [["Ni", "8a", 0, 0, 0], ["C", "16b", 0.002, 0.1101, 0.0322], ["C", "16b", 0.0152, 0.3414, 0.6066], ["C", "16b", 0.0223, 0.1972, 0.1362], ["C", "16b", 0.0681, 0.3328, 0.6612], ["C", "16b", 0.0809, 0.4207, 0.5605], ["C", "16b", 0.1009, 0.3735, 0.6336], ["N", "16b", 0.0301, 0.4287, 0.515], ["N", "16b", 0.0543, 0.2272, 0.1647], ["H", "16b", 0.0426, 0.102, 0.9889], ["H", "16b", 0.0824, 0.2957, 0.7232], ["H", "16b", 0.1056, 0.4533, 0.5399], ["H", "16b", 0.1079, 0.1186, 0.4235], ["Cl", "16b", 0.0594, 0.0234, 0.5084]], "relaxed_in": "r²SCAN+rVV10", "starting_structure": "a measured one from the Crystallography Open Database"}, "ground_state": {"method": "r²SCAN+rVV10", "program": "dft", "energy_above_hull_meV_per_atom": 274, "magnetic_order": "ferromagnetic", "kind_of_order_is_decided_in_this_method": false}, "notes_on_the_results": {"notes": ["Every transition is moved up by 1.26 eV, which makes the least direct gap 3.70 eV, as in HSE06. The band gap in HSE06 is 3.41 eV, and without phonons nothing is absorbed between the two.", "The transition across r²SCAN+rVV10's least direct gap, at a point near k = (0.1, 0.11, 0.48), is weak: its Kane energy 2|p|²/m is 0.02 eV, as a mean over polarisations (0.01 along a, 0.04 along b and 0.00 along c). That is summed over the 2 transitions within about 0.03 eV of the lowest. The first transition at that point whose mean Kane energy is 1 eV or more lies 1.18 eV higher.", "Some polarisation reaches 1 per μm at 3.90 eV, and at 4.41 eV all of them do, a spread of 0.50 eV. By axis, it is first reached at 4.25 eV along a, 3.90 eV along b and 4.41 eV along c.", "Up to 11 eV, the mean ε₂, smoothed by 0.1 eV, has peaks of 7.2 at 5.9 eV, 2.0 at 9.1 eV and 3.0 at 9.7 eV.", "The remaining notes are on the crystal's structure and ground state.", "The crystal's relaxation began in space group Cc with 54 atoms in the primitive cell, and ended within 0.03 Å of the higher symmetry of space group Fdd2.", "The magnetic order is undecided, since the lowest states are too close to rank with confidence."]}, "run_times": {"this_property": ["HSE06 single point with band energies (54 atoms, 15 k-points, bands at 8 k-points, spin-polarised): 1.9 min on 32 vCPUs (AMD EPYC).", "r²SCAN+rVV10 single point with independent-particle optics (54 atoms, 120 k-points, 60-point k-mesh for the optics, 261 bands, k·p interpolation between the k-points, spin-polarised): 3.6 min on 16 vCPUs (AMD EPYC).", "r²SCAN+rVV10 single point with independent-particle optics (54 atoms, 120 k-points, 1 k-point for the optics, 82 empty bands, spin-polarised): 3.2 min on 16 vCPUs (AMD EPYC).", "Together these used 2.8 vCPU-hours."]}}